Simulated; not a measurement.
{"formula": "La2Ru3Ga5", "space_group": "Ibam", "property": "orbital make-up of the electronic states", "method": {"name": "r²SCAN, with Löwdin's projections of the states", "program": "our DFT code", "known_error": "In our tests on 61 crystals, our DFT code and VASP agreed within 0.05 eV on a centre and 1 point on a share nine times in ten, but another choice of orbitals often changes a share by 10 to 60% of itself, and typically moves a centre by 0.1 eV, or by 0.3 for an early metal's d and 0.7 for a metal's p."}, "notes": ["Our DFT code projects the states on free atoms' orbitals, made orthogonal by Löwdin's method, and our own script averages over energy, so counts and shares are approximate.", "A shell's centre is the mean energy of the middle 80% of its filled states, over all its element's atoms, and its marks are the means around their 10% and 90% points. Its count includes its share of the bonds, so a formally empty shell has one too.", "Energies are from the Fermi level, and states are counted down to −12 eV, or −17 for La 5d, Ga 4s and Ga 4p. A shell may have gaps between its marks, so its centre is a mean and needn't be a level. Weight in a distant band can pull a mark far out, and the centre too.", "Densities of states are of both spins, and are converged to about 5%, except beside narrow peaks and in dips. Those at the Fermi level are averaged over about 0.1 eV, so beside a steep edge they take in its tail.", "The rest of the states lies in shells that aren't named, such as most elements' outer s, or in no orbital, as between the atoms. Most metals' empty p shells aren't projected on, so their neighbours' counts and shares take in part of that weight.", "The d shell of La is wide enough to take in part of the neighbours' states, so its weight in the filled states and at the Fermi level can be too high.", "The f shell of La is empty in the free atom, so its count is mixed in from other states, and its weight in the filled states and at the Fermi level depends much on the projection.", "The remaining notes are on the crystal's structure and ground state.", "r²SCAN can give a metal moments that are too large, or that the real one lacks, and can choose the wrong order."], "caution": "The crystal's structure or ground state is in some doubt; see the notes after the results.", "values": {"filled_shells": {"La 5d": {"electrons_per_atom": 2.1, "centre_eV": -2.37, "lower_mark_eV": -6.5, "upper_mark_eV": -0.3}, "La 4f": {"electrons_per_atom": 0.2, "centre_eV": -1.45, "lower_mark_eV": -4.2, "upper_mark_eV": -0.2}, "Ru 4d": {"electrons_per_atom": 7.4, "centre_eV": -1.84, "lower_mark_eV": -3.8, "upper_mark_eV": -0.6}, "Ga 4s": {"electrons_per_atom": 1.1, "centre_eV": -6.32, "lower_mark_eV": -8.6, "upper_mark_eV": -2.6}, "Ga 4p": {"electrons_per_atom": 2.0, "centre_eV": -2.83, "lower_mark_eV": -8.4, "upper_mark_eV": -0.5}}, "states_at_the_fermi_level_per_eV_per_atom": 0.57, "mean_states_per_eV_per_atom_in_ranges_from_the_fermi_level": {"−1.5 to 0 eV": 0.95, "−0.3 to 0 eV": 0.71, "0 to 0.3 eV": 0.55, "0 to 1.5 eV": 0.48}, "shares_at_the_fermi_level_percent": {"Ru 4d": 42, "Ga 4p": 29, "La 5d": 19, "Ga 4s": 3, "La 4f": 2, "the rest": 5}, "states_at_the_fermi_level_per_eV_per_atom_of_its_element": {"La 5d": 0.54, "La 4f": 0.068, "Ru 4d": 0.79, "Ga 4s": 0.036, "Ga 4p": 0.33}}, "structure": {"cell": {"a": 10.035, "b": 12.934, "c": 5.827}, "sites": [["La", "8j", 0.2253, 0.3598, 0], ["Ru", "4a", 0, 0, 0.25], ["Ru", "8j", 0.0827, 0.649, 0], ["Ga", "4b", 0.5, 0, 0.25], ["Ga", "8g", 0, 0.2033, 0.25], ["Ga", "8j", 0.1768, 0.0877, 0]], "relaxed_in": "r²SCAN", "starting_structure": "a calculated one from the Alexandria database"}, "ground_state": {"method": "r²SCAN", "program": "our DFT code", "energy_above_hull_meV_per_atom": 33, "magnetic_order": "ferromagnetic", "kind_of_order_is_decided_in_this_method": false}, "notes_on_the_results": {"notes": ["Within 1.5 eV of the Fermi level the density of states, per eV and atom and averaged over about 0.1 eV, is highest (1.19) at −1.05 eV. Within 1.5 eV of the Fermi level it is lowest (0.25) at +1.00 eV.", "The remaining notes are on the crystal's structure and ground state.", "The magnetic order is undecided, since the lowest states are too close to rank with confidence.", "The ground state leaves out spin–orbit coupling, which is strong on Ru, and can change or remove the moments, and with them the order and any gap."]}, "run_times": {"this_property": ["Our DFT code, r²SCAN single point with density of states (20 atoms, 7×7×7 k-mesh, 13×13×13 k-mesh for the density of states, spin-polarised): 8.8 min on 16 vCPUs (Intel Xeon)."]}}